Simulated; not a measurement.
{"formula": "Bi2Te2S", "space_group": "P2_1/m", "property": "lattice thermal conductivity", "of": {"temperature_K": 600}, "method": {"name": "the phonons' Boltzmann equation with three-phonon, four-phonon and isotope scattering, and wave-like tunnelling between branches, on forces from r²SCAN+rVV10", "program": "The DFT code, phono3py 4.13 and FourPhonon 1.3, with our own scripts for the force constants", "known_error": "In our tests near 300 K, some in PBEsol, crystals that were too anharmonic for this method or had imaginary modes came out at 0.3 to 4 times the measured value."}, "notes": ["Te and S are ordered here on sites with like surroundings, over which a real sample may mix them at random. The conductivity is the ordered model's. Scattering by disorder is left out, so the disordered alloy's may be several times lower, above all where it mixes unlike masses.", "An element's sites are numbered in the order in which the structure lists them.", "Wavevectors q are in the reciprocal axes of the conventional cell.", "The vibrations are calculated without spin–orbit coupling, which can shift them with such heavy atoms.", "The remaining notes are on the crystal's structure and ground state.", "The ground state's two gaps alone don't show whether spin–orbit coupling has inverted the bands.", "Without spin–orbit coupling, the gap in r²SCAN+rVV10 of a compound of Pb, Bi or Po can be far wider than the real one, as it is in PbTe and Bi₂Te₃.", "With spin–orbit coupling a gap in r²SCAN+rVV10 is usually too narrow, unless the bands are inverted, so it needn't be nearer the real one than the gap without."], "caution": "Some of these results are doubtful; see the notes after them.", "values": {"conductivity_W_per_m_K": null}, "structure": {"cell": {"a": 6.237, "b": 4.355, "c": 12.187, "beta": 101.94}, "sites": [["Bi", "2e", 0.0998, 0.25, 0.1448], ["Bi", "2e", 0.2817, 0.25, 0.5925], ["Te", "2e", 0.6317, 0.25, 0.2312], ["Te", "2e", 0.8039, 0.25, 0.6124], ["S", "2e", 0.7722, 0.25, 0.9571]], "relaxed_in": "r²SCAN+rVV10", "starting_structure": "a calculated one from the Alexandria database"}, "ground_state": {"method": "r²SCAN+rVV10", "program": "dft", "energy_above_hull_meV_per_atom": 95, "magnetic_order": "none"}, "notes_on_the_results": {"notes": ["The conductivity isn't settled, since in displacements as large as thermal motion's at 600 K the cubic forces are 32.3% of the harmonic ones, and we trust force constants of the lattice at rest only up to 30%. The fitted force constants give no imaginary phonon.", "Its phonons' widths are on average 12.7% of their frequencies, where we trust this perturbation theory only up to 8%. The solution itself came to 0.44 W/(m K), as a mean over directions. That and the figures below may be far off, and count as no values. In our tests, crystals that were too anharmonic mostly came out at 0.4 to 0.9 times their measured conductivities, but CuI at 4 times. The force constants were fitted to the forces in 142 randomly displaced supercells, with Born charges found by perturbation theory with r²SCAN.", "By direction, the solution came to 0.60 W/(m K) along a, 0.47 along b and 0.26 along c, and its principal values are 0.25, 0.47 and 0.61. The lowest lies 4° from the normal to a and b.", "The heat capacity is 1.27 MJ/(m³ K). In displacements as large as classical thermal motion's, the cubic forces are 32% of the harmonic ones. The strongest bonds set that figure, which says little of a loosely held atom. Over all the modes, most of which carry little heat, the phonons' widths are on average 12.7% of their frequencies. Four-phonon collisions make 24% of the scattering of those that carry the heat.", "Half of the heat is carried by phonons below 37 cm⁻¹, and nine tenths below 98, in a spectrum that reaches 261 and whose widest gap runs from 140 to 173. Half is carried by free paths of over 1.7 nm, in modes that hold 6.3% of the heat capacity. Half is carried by phonons that are faster than 1.2 km/s, and half by those that live longer than 1.5 ps. These medians follow whichever modes still carry the heat, so more scattering can raise them. Those figures are of the mean over directions. In the worst one, half of the heat is carried by modes that hold 0.41% of the heat capacity, and the carriers' velocities have a median component that way of 0.94 km/s, and their lifetimes a median of 3.4 ps. In the best, those are 4.3%, 1.1 km/s and 0.99 ps.", "By frequency, in steps of 20 cm⁻¹ from zero, the shares of the heat are 28, 28, 19, 8, 7 and 5%, with 5% above 120. By branch, counted from the lowest at each wavevector, the first 6 carry 17, 15, 11, 6, 5 and 5%, and the other 24 together 41%.", "These are the 8 modes with the largest shares of the heat on this mesh of 935 wavevectors, each with its number of equivalent wavevectors, its frequency, speed and lifetime, and their joint share: branch 2 at q = (1/11, 0, 0), ×2, 7 cm⁻¹, 1.7 km/s, 44 ps, 2.5%; branch 3 at q = (0, 0, 1/5), ×2, 15 cm⁻¹, 2.6 km/s, 9.6 ps, 1.5%; branch 3 at q = (0, 1/17, 0), ×2, 11 cm⁻¹, 2.4 km/s, 13 ps, 1.3%; branch 2 at q = (0, 1/17, 0), ×2, 8 cm⁻¹, 1.7 km/s, 23 ps, 1.2%; branch 2 at q = (0, 1/17, 1/5), ×4, 9 cm⁻¹, 1.3 km/s, 13 ps, 0.8%; branch 1 at q = (1/11, 0, 0), ×2, 6 cm⁻¹, 1.3 km/s, 22 ps, 0.7%; branch 1 at q = (1/11, 1/17, −1/5), ×4, 9 cm⁻¹, 1.4 km/s, 12 ps, 0.7%; branch 1 at q = (1/11, 1/17, 0), ×4, 7 cm⁻¹, 1.2 km/s, 15 ps, 0.7%. The modes nearest Γ also stand for the longer waves that the mesh misses, so their shares, and those of the lowest frequencies, depend on the mesh. The four-phonon rates are sampled at random, so the lifetime and share of a mode that is scattered mostly that way can be far off.", "It would be 25% higher without four-phonon scattering, the same with one isotope of each element, and 5% lower by relaxation times, which treat every collision as resisting the flow. Tunnelling between modes gives 39% of it, or 0.17 W/(m K), which is left out of the shares of the heat above. Our own correction for the longest sound waves, which phono3py's mesh samples poorly, gives 4% of the conductivity. In grains of 100 nm, whose walls scatter every phonon, it is 0.43 W/(m K), or 98% as much. That includes 0.17 W/(m K) of tunnelling, which was calculated again with the walls' scattering added to the modes' widths. Of the heat in those grains, tunnelling aside, half is carried below 38 cm⁻¹ and nine tenths below 101, and the lowest three branches carry 41%. With tunnelling, the conductivity within such a grain is 0.59 W/(m K) along a, 0.45 along b and 0.25 along c. Tunnelling isn't calculated again for the mean values without four-phonon scattering and with one isotope of each element, but is held at 0.17 W/(m K).", "By the fitted force constants, the lowest optical mode at Γ is 24 cm⁻¹, moving the atoms mostly along a, with 88% of its kinetic energy on Bi (50% on Bi2 and 38% on Bi1); and the lowest mode of the waves that double the cell, at q = (1/2, 0, 1/2), is 11 cm⁻¹, moving the atoms mostly along b, with 59% of its kinetic energy on Bi (42% on Bi1 and 17% on Bi2) and 33% on Te (17% on Te1 and 16% on Te2). Under 40 cm⁻¹ the fit can be off by tens of cm⁻¹, and can hide a weak instability. A mode can be low because its atoms are heavy, so these shares needn't show which atom is held most loosely.", "At 600 K its phonons are strongly damped. Heat then also shifts their frequencies, which is left out, and can change the value by a third or more.", "A separate calculation of its harmonic spectrum, by frozen waves, found no imaginary mode at its own wavevectors.", "The remaining notes are on the crystal's structure and ground state.", "Started from a learned potential's guess instead, DFT relaxes the crystal into another form, with space group P2_1/m and 34.35 Å³ per atom, which is 41 meV per atom lower.", "The crystal lies 95 meV per atom above another structure of this formula, a measured one (COD 9012420) in space group R-3m."]}, "run_times": {"this_property": ["Drawing of randomly displaced supercells: 2 s on 4 vCPUs (AMD EPYC).", "r²SCAN+rVV10 single point, 146 runs: from 13 s (30 atoms, 24 k-points) to 3.0 min (50 atoms, 36 k-points) on 16 vCPUs, summing to 1.9 h.", "r²SCAN DFPT permittivity and Born charges with their ground state (10 atoms, 120 k-points, 429-point k-mesh for the density and further k-points of its own for the field's response): 6.6 min on 16 vCPUs (Intel Xeon).", "phono3py and FourPhonon, phonon Boltzmann transport with three-phonon scattering and randomly sampled four-phonon processes, after a fit of force constants to given forces (10 atoms, 935 three-phonon q-points): 8.1 min on 16 vCPUs (Intel Xeon).", "Together these used 35 vCPU-hours."]}}